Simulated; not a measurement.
{"material": "amorphous Ta₇₆Ti₂₄ oxide", "family": "optical oxide films and glasses", "design": {"base": "Ta", "second": "Ti", "second_percent": 24, "third": null, "third_percent": 0, "fourth": null, "fourth_percent": 0}, "nominal_atomic_percent": {"O": 70.41, "Ta": 22.49, "Ti": 7.1}, "method": "The learned potential PET-MAD-S 1.6 cooled 6 melts of about 98 atoms (starting temperature 3800 to 4400 K) at 84 to 96 K/ps, with its pressure corrected to DFT's, to 45% of their starting temperature, and then to 300 K in a few ps. r²SCAN+rVV10 then relaxed each glass's atoms and volume at 0 K. Springs kept the hot anions from pairing. So fast a quench leaves more disorder than a real glass has, and the composition may really crystallise or unmix. VASP then calculated the cells in r²SCAN+rVV10 at one k-point, without spin. A cell counts as relaxed if no force is over 0.15 eV/Å. A learned potential proposes how the ions follow a strain or a field, and directions in which it slides are pinned. That can leave one cell's modulus a fifth too high. The moduli are Voigt's averages, an upper bound. Neighbours are counted within 1.32 times the cation's usual distance to its three nearest anions, and their means are over the cations. The mean bond length averages each kind of bond's median. The formation energy is from the elements' crystals and molecules, whose runs had their own cutoff and k-meshes, with no correction. The electrons' responses are plain r²SCAN's. The spectrum is of independent electrons on a finer mesh, with the empty bands raised by HSE06's shift. Tauc's line is fitted where α is 30,000 to 200,000 per cm, and no gap is given where it ends well below the cells' lowest transitions. The index is at 633 nm, from ε∞ in a finite field, with that spectrum's dispersion.", "check_against_measurements": {"summary": "Against measurements on dense films and bulk glasses of oxides and oxynitrides, this method's mean error, and its root-mean-square error in a change, were: density 1% low and 5% (45 cases); Young's modulus 18% low and 21% (29 cases); index 1% high and 3% (34 cases); dielectric constant κ 3% low and 37% (76 cases); Tauc gap 13% low and 23% (31 cases, and 1 with no value). Over amorphous materials of all sorts, they were 1% high and 2% for 50 bond lengths, and 1% high and 13% for 53 coordination numbers. No formation energy or thermal conductivity was compared.", "properties": {"density": {"bar": "met", "least_change_taken_as_resolved": "12%"}, "Young's modulus": {"bar": "missed, with an error in a change of 21% (23% among films), against a bar of 11% and 64% for predicting no change", "least_change_taken_as_resolved": "26%"}, "refractive index": {"bar": "missed, with an error in a change of 4.1% among films, against a bar of 3.5% and 19% for predicting no change", "least_change_taken_as_resolved": "7%"}, "dielectric constant κ": {"bar": "missed, with an error in a change of 37% (45% among films), against a bar of 15% and 90% for predicting no change", "least_change_taken_as_resolved": "57%"}, "Tauc gap": {"bar": "missed, with an error in a change of 23%, against a bar of 9% and 39% for predicting no change", "least_change_taken_as_resolved": "26%"}, "mean bond length": {"bar": "missed, with an error in a change of 2.7% among films, against a bar of 2% and 22% for predicting no change", "least_change_taken_as_resolved": "4%"}, "mean coordination number": {"bar": "missed, with an error in a change of 13% (15% among films), against a bar of 10% and 69% for predicting no change", "least_change_taken_as_resolved": "17%"}}}, "density_g_per_cm3": {"mean": 6.909, "standard_error": 0.166, "cells": 6}, "youngs_modulus_gpa": {"mean": 98.746, "standard_error": 5.914, "cells": 6}, "refractive_index": {"mean": 2.173, "standard_error": 0.042, "cells": 4}, "static_dielectric_constant": {"mean": 21.305, "standard_error": 1.927, "cells": 4}, "tauc_gap_ev": {"mean": 4.319, "standard_error": 0.058, "cells": 4}, "mean_coordination": {"mean": 5.632, "standard_error": 0.091, "cells": 6}, "mean_bond_length_angstrom": {"mean": 1.951, "standard_error": 0.007, "cells": 6}, "formation_energy_ev_per_atom": {"mean": -3.08, "standard_error": 0.004, "cells": 6}, "reuss_lower_bound_on_youngs_modulus_gpa": 88.073, "neighbours": {"O": {"Ta": {"number": 1.824, "median_distance_angstrom": 1.964}, "Ti": {"number": 0.543, "median_distance_angstrom": 1.911}}, "Ta": {"O": {"number": 5.72, "median_distance_angstrom": 1.964}}, "Ti": {"O": {"number": 5.357, "median_distance_angstrom": 1.911}}}, "spectrum": {"note": "Near and below the gap it includes the defect states that so fast a quench leaves.", "photon_energy_ev": [3.3, 3.8, 4.3, 4.8, 5.3, 5.8, 6.3, 6.8, 7.3], "epsilon_2": [0.0, 0.001, 0.055, 0.705, 2.507, 4.398, 5.511, 5.856, 5.576]}, "notes_on_the_results": {"remarks": ["HSE06's highest filled and lowest empty levels at Γ, which may be a defect's, lie 4.18, 3.88, 4.52, 4.34 eV apart in the cells. It puts the six levels on each side of the gap 1.15 eV further apart, on average, than r²SCAN does.", "Tauc's line is fitted to the cells' mean r²SCAN spectrum of independent electrons, raised by that much, where α is 30,000 to 200,000 cm⁻¹. α first reaches 10,000 cm⁻¹ at 4.45 eV and 100,000 cm⁻¹ at 4.95 eV.", "The cells' own indices are 2.206, 2.241, 2.193, 2.048, and those cells' mean density is 6.823 g/cm³."]}, "run_times": ["melt and quench on the learned potential PET-MAD-S 1.6 (with VASP's single points, to correct its pressure), 6 runs (98 atoms): 5,637 to 8,111 s each on 4 vCPUs (AMD EPYC, Intel Xeon).", "r²SCAN+rVV10 relaxation in VASP, 6 runs (98 atoms): 820 to 6,377 s each on 16 vCPUs (AMD EPYC).", "r²SCAN response to a field in VASP, 4 runs (98 atoms): 1,862 to 3,033 s each on 16 vCPUs (AMD EPYC).", "r²SCAN+rVV10 force constants in VASP, 4 runs (98 atoms): 597 to 1,219 s each on 16 vCPUs (AMD EPYC, Intel Xeon).", "r²SCAN+rVV10 elastic constants in VASP, 6 runs (98 atoms): 972 to 1,801 s each on 16 vCPUs (AMD EPYC, Intel Xeon).", "HSE06 levels in VASP, 4 runs (98 atoms): 188 to 574 s each on 16 vCPUs (AMD EPYC, Intel Xeon).", "r²SCAN optical spectrum in VASP, 4 runs (98 atoms): 743 to 996 s each on 16 vCPUs (AMD EPYC, Intel Xeon)."]}